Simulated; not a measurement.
{"formula": "Tl3BiI4Br2", "space_group": "C2", "property": "refractive index and optical absorption", "method": {"name": "r²SCAN+rVV10 by independent particles, moved to HSE06's gap, without excitons, local fields, phonons or spin–orbit coupling", "program": "dft", "known_error": "In our tests on 54 crystals with direct gaps over 1.2 eV, it missed the refractive index measured below the gap by 3% on average, while Abbe numbers were about a quarter too high, and absorption near the edge was often only half the measured."}, "notes": ["If p, d or f levels of Tl, Bi and I form a band edge, spin–orbit coupling mixes them, which can brighten a weak or forbidden transition, though not one that parity forbids, and can shrink the spread between polarisations.", "The onsets share the error of HSE06's gap. In our tests on ten halides of Tl or Pb, HSE06 without spin–orbit coupling missed the measured gap by 0.3 eV on average, either way.", "In our tests on five halides of Tl or Pb, HSE06's gap with the coupling was 0.4 to 1.0 eV narrower than the measured one.", "Coordinates of k are in the reciprocal axes of the conventional cell.", "The remaining notes are on the crystal's structure and ground state.", "Without spin–orbit coupling, the gap in r²SCAN+rVV10 of a compound of Pb, Bi or Po can be far wider than the real one, as it is in PbTe and Bi₂Te₃.", "With spin–orbit coupling a gap in r²SCAN+rVV10 is usually too narrow, so it needn't be nearer the real one than the gap without."], "caution": "Some of these results are doubtful; see the notes after them.", "values": {"refractive_index_at_long_wavelengths": 2.35, "electronic_permittivity": 5.51, "refractive_index_at_589_nm": 2.55, "refractive_index_at_589_nm_by_polarisation": {"at 25° from c": 2.5, "at 44° from a": 2.54, "along b": 2.61}, "birefringence_at_long_wavelengths": 0.066, "birefringence_at_589_nm": 0.102, "abbe_number": null, "onset_of_direct_absorption_at_1_per_μm_eV": 2.98, "onset_above_band_gap_eV": 0.31, "onset_of_direct_absorption_at_10_per_μm_eV": 3.24, "direct_absorption_at_589_nm_per_μm": 0, "efficiency_of_an_ideal_solar_cell_0.5_μm_thick_by_direct_absorption_percent": 5.3}, "structure": {"cell": {"a": 8.068, "b": 14.444, "c": 7.711, "beta": 109.34}, "sites": [["Tl", "2a", 0, 0, 0], ["Tl", "2a", 0, 0.3485, 0], ["Tl", "2b", 0, 0.8522, 0.5], ["Bi", "2a", 0, 0.676, 0], ["I", "4c", 0.233, 0.6741, 0.7502], ["I", "4c", 0.2319, 0.533, 0.2665], ["Br", "4c", 0.224, 0.8181, 0.2269]], "relaxed_in": "r²SCAN+rVV10", "starting_structure": "a calculated one, made by putting other elements into a structure from the Materials Project or the Crystallography Open Database and relaxing it with the learned potential PET-OMat"}, "ground_state": {"method": "r²SCAN+rVV10", "program": "dft", "energy_above_hull_meV_per_atom": 56, "magnetic_order": "none"}, "notes_on_the_results": {"notes": ["Every transition is moved up by 0.38 eV, which makes the least direct gap 2.66 eV, as in HSE06. That is also its band gap.", "The transition across r²SCAN+rVV10's least direct gap, at the zone-boundary point k = (0, 1, 0), is weak: its Kane energy 2|p|²/m is 0.28 eV, as a mean over polarisations. The first transition at that point whose mean Kane energy is 1 eV or more lies 0.60 eV higher.", "Direct absorption that is under 1 per μm, but can still matter in a thick piece, begins at the least direct gap of 2.66 eV.", "Some polarisation reaches 1 per μm at 2.91 eV, and at 3.17 eV all of them do, a spread of 0.26 eV. The first polarisation lies at 44° from a and the last at 34° from a, 78° apart.", "Up to 10 eV, the mean ε₂, smoothed by 0.1 eV, has peaks of 9.0 at 4.7 eV and 8.3 at 5.5 eV.", "The mean index rises by 0.1996 from 656 to 486 nm, for an Abbe number of 7.8, which doesn't count, since the crystal absorbs at or near those wavelengths.", "Sunlight (AM1.5G) offers 4.4 mA/cm² above the band gap of 2.66 eV, of which a film 500 nm thick on a mirror, with no reflection at its front, absorbs 2.4. With only the radiative loss of a perfect absorber with that gap, a film's efficiency would be 5.3%.", "Spin–orbit coupling, which is left out, narrows the least direct gap by 0.88 eV, and may move the onsets by as much. The absorption at 589 nm could then be much stronger. A solar cell's efficiency could be far from this one."]}, "run_times": {"this_property": ["HSE06 single point with band energies (10 atoms, 3×3×3 k-mesh, bands at 8 k-points): 23 s on 16 vCPUs (AMD EPYC).", "r²SCAN+rVV10 single point with independent-particle optics (10 atoms, 36 k-points, 139 bands, k·p interpolation between the k-points): 1.7 min on 4 vCPUs (Intel Xeon).", "r²SCAN+rVV10 single point with independent-particle optics (10 atoms, 36 k-points, 1 k-point for the optics, 23 empty bands): 63 s on 4 vCPUs (Intel Xeon).", "Together these used 17 vCPU-minutes."]}}